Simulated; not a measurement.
{"material": "Cu(111) on BN(0001) (layered boron nitride structure)", "family": "metal films on covalent crystals", "design": {"metal": "Cu(111)", "substrate": "hBN(0001)"}, "interface": "Cu(111) on BN(0001) (layered boron nitride structure)", "metal_structure": "fcc", "model": "A clean film on a clean face, at 0 K. It is strained to a common cell with at least six of its atoms to a layer, and never to a smaller one or a multiple of that, even where the two lattices match, so it usually meets the face at many different sites. The work of adhesion is the work to part them, or twice the metal's surface energy if that is less. The contact angle follows from it by the Young–Dupré equation.", "method": "r²SCAN+rVV10 with PAW at 450 eV, in the DFT code. The learned potential PET-MAD searched for the face's reconstruction and the film's placing, and DFT relaxed the lowest that it found, with the ceramic's lower half held and the film's outer layers rigid. There is no dipole correction. Each material's crystal and surface energy, and an insulator's band edges, were calculated once beforehand, and aren't among this design's timed runs.", "check_against_measurements": {"summary": "This method failed its check. The work of adhesion was compared with published wetting, mostly read at second hand. Nearly all is of liquid drops, whose works were divided by 0.78, the median ratio of the liquids' measured tensions to the calculated surface energies. On 27 pairs, changes were 0.65 J/m² off, where 0.45 was allowed and predicting none gives 0.61, and the values were 0.7 J/m² too high on average, perhaps because the measured faces were oxidised. Changes of metal on one crystal were 0.44 off, against 0.70, and changes of crystal 0.92, against 0.36. The angle was not scored, and the height and the barrier are unchecked. Only six of the listed crystals were compared, and no film of Sb, Bi or a compound.", "properties": {}}, "caution": "Some of these results are doubtful; see the notes after them.", "work_of_adhesion_J_per_m2": 0.43, "work_to_part_J_per_m2": 0.43, "work_to_part_before_sides_relax_J_per_m2": 0.46, "work_to_part_by_PET_MAD_J_per_m2": 0.13, "given_back_as_sides_relax_J_per_m2": {"film": 0.0, "ceramic": 0.03}, "contact_angle_degrees": 140, "metal_surface_energy_J_per_m2": 1.85, "ceramic_surface_energy_mean_of_both_faces_J_per_m2": 0.2, "first_layer_above_highest_ceramic_atom_angstrom": 3.39, "first_layer_to_nearest_ceramic_atom": {"Cu–B": {"least_angstrom": 3.43, "mean_angstrom": 3.52, "film_atoms": 7, "film_atoms_near_the_least": 7, "near_means_within_angstrom": 0.35}, "Cu–N": {"least_angstrom": 3.38, "mean_angstrom": 3.51, "film_atoms": 7, "film_atoms_near_the_least": 7, "near_means_within_angstrom": 0.35}}, "in_the_top_angstrom_of_a_cell_of_the_bare_face": "1 N and 1 B", "area_angstrom2": 37.9, "film_principal_strains": [-0.0069, -0.0069], "angle_as_laid_between_film_shortest_in_plane_bond_and_face_shortest_repeat_degrees": 21.8, "k_mesh": [5, 5, 1], "electron_barrier_with_HSE06_edges_eV": 3.44, "ceramic_HSE06_gap_on_its_mesh_eV": 5.73, "barrier_range_over_the_middle_atoms_eV": 0.1, "barrier_definition": "The bulk's HSE06 conduction edge, lined up on the electrostatic potential at the slab's middle atoms, less the slab's r²SCAN+rVV10 Fermi level. The range is the span of those atoms' line-ups. That span is between single sites of a thin, relaxed slab, and isn't the mean's error. In 173 test designs the innermost atoms alone moved the mean by at most about 0.25 eV.", "bulk_HSE06_and_r2SCAN_edges_seconds_on_16_CPUs": 17, "structure_relaxed_by_PET_MAD": {"cell_angstrom": [[-5.001, -4.331, 0.0], [1.25, -6.497, 0.0], [0.0, 0.0, 30.812]], "elements": ["B", "B", "B", "B", "B", "B", "B", "N", "N", "N", "N", "N", "N", "N", "B", "B", "B", "B", "B", "B", "B", "N", "N", "N", "N", "N", "N", "N", "B", "B", "B", "B", "B", "B", "B", "N", "N", "N", "N", "N", "N", "N", "B", "B", "B", "B", "B", "B", "B", "N", "N", "N", "N", "N", "N", "N", "Cu", "Cu", "Cu", "Cu", "Cu", "Cu", "Cu", "Cu", "Cu", "Cu", "Cu", "Cu", "Cu", "Cu", "Cu", "Cu", "Cu", "Cu", "Cu", "Cu", "Cu", "Cu", "Cu", "Cu", "Cu", "Cu", "Cu", "Cu"], "positions_angstrom": [[-1.24, -7.936, 5.502], [-2.49, -5.77, 5.502], [0.01, -5.77, 5.502], [-1.24, -3.605, 5.502], [-3.741, -7.936, 5.502], [0.01, -1.439, 5.502], [-3.741, -3.605, 5.502], [-2.49, -7.214, 5.5], [-3.74, -5.048, 5.5], [-1.24, -5.048, 5.5], [-2.49, -2.883, 5.5], [0.01, -2.883, 5.5], [0.01, -7.214, 5.5], [-3.74, -9.38, 5.5], [-2.5, -7.218, 8.813], [-3.751, -5.053, 8.813], [-1.25, -5.053, 8.813], [-2.5, -2.887, 8.813], [0.0, -2.887, 8.813], [0.0, -7.218, 8.813], [-3.751, -9.384, 8.813], [-1.25, -7.94, 8.813], [-2.5, -5.775, 8.813], [0.0, -5.775, 8.813], [-1.25, -3.609, 8.813], [-3.751, -7.94, 8.813], [0.0, -1.444, 8.813], [-3.751, -3.609, 8.813], [-1.258, -7.932, 12.34], [-2.509, -5.766, 12.339], [-0.008, -5.766, 12.34], [-1.259, -3.601, 12.34], [-3.759, -7.932, 12.339], [-0.008, -1.435, 12.34], [-3.759, -3.601, 12.34], [-2.509, -7.21, 12.337], [-3.76, -5.044, 12.338], [-1.259, -5.044, 12.338], [-2.509, -2.879, 12.339], [-0.009, -2.879, 12.339], [-0.009, -7.21, 12.338], [-3.76, -9.375, 12.338], [-2.509, -7.206, 15.871], [-3.759, -5.04, 15.877], [-1.259, -5.04, 15.88], [-2.509, -2.875, 15.879], [-0.009, -2.874, 15.876], [-0.009, -7.206, 15.876], [-3.759, -9.371, 15.876], [-1.259, -7.928, 15.865], [-2.509, -5.762, 15.867], [-0.008, -5.762, 15.868], [-1.259, -3.596, 15.879], [-3.76, -7.927, 15.862], [-0.009, -1.431, 15.866], [-3.759, -3.596, 15.87], [-7.686, -17.693, 19.142], [-5.008, -14.292, 19.126], [-7.331, -15.218, 19.13], [-4.649, -11.816, 19.138], [-5.722, -19.239, 19.136], [-3.044, -15.838, 19.139], [-5.366, -16.768, 19.137], [-6.257, -17.902, 21.198], [-3.58, -14.498, 21.193], [-5.901, -15.425, 21.19], [-8.222, -16.353, 21.197], [-5.542, -12.953, 21.191], [-6.614, -20.376, 21.195], [-3.936, -16.973, 21.198], [-4.827, -18.109, 23.256], [-7.149, -19.037, 23.256], [-4.47, -15.634, 23.256], [-6.792, -16.562, 23.256], [-4.113, -13.159, 23.256], [-6.435, -14.087, 23.256], [-3.756, -10.684, 23.256], [-7.685, -17.696, 25.312], [-5.006, -14.293, 25.312], [-7.328, -15.221, 25.312], [-4.648, -11.818, 25.312], [-5.72, -19.243, 25.312], [-3.041, -15.84, 25.312], [-5.363, -16.768, 25.312]]}, "structure_relaxed_by_DFT": {"cell_angstrom": [[-5.001, -4.331, 0.0], [1.25, -6.497, 0.0], [0.0, 0.0, 30.812]], "elements": ["B", "B", "B", "B", "B", "B", "B", "N", "N", "N", "N", "N", "N", "N", "B", "B", "B", "B", "B", "B", "B", "N", "N", "N", "N", "N", "N", "N", "B", "B", "B", "B", "B", "B", "B", "N", "N", "N", "N", "N", "N", "N", "B", "B", "B", "B", "B", "B", "B", "N", "N", "N", "N", "N", "N", "N", "Cu", "Cu", "Cu", "Cu", "Cu", "Cu", "Cu", "Cu", "Cu", "Cu", "Cu", "Cu", "Cu", "Cu", "Cu", "Cu", "Cu", "Cu", "Cu", "Cu", "Cu", "Cu", "Cu", "Cu", "Cu", "Cu", "Cu", "Cu"], "positions_angstrom": [[-1.24, -7.936, 5.502], [-2.49, -5.77, 5.502], [0.01, -5.77, 5.502], [-1.24, -3.605, 5.502], [-3.741, -7.936, 5.502], [0.01, -1.439, 5.502], [-3.741, -3.605, 5.502], [-2.49, -7.214, 5.5], [-3.74, -5.048, 5.5], [-1.24, -5.048, 5.5], [-2.49, -2.883, 5.5], [0.01, -2.883, 5.5], [0.01, -7.214, 5.5], [-3.74, -9.38, 5.5], [-2.5, -7.218, 8.813], [-3.751, -5.053, 8.813], [-1.25, -5.053, 8.813], [-2.5, -2.887, 8.813], [0.0, -2.887, 8.813], [0.0, -7.218, 8.813], [-3.751, -9.384, 8.813], [-1.25, -7.94, 8.813], [-2.5, -5.775, 8.813], [0.0, -5.775, 8.813], [-1.25, -3.609, 8.813], [-3.751, -7.94, 8.813], [0.0, -1.444, 8.813], [-3.751, -3.609, 8.813], [-1.259, -7.932, 12.341], [-2.509, -5.766, 12.341], [-0.008, -5.766, 12.341], [-1.259, -3.601, 12.341], [-3.759, -7.932, 12.341], [-0.008, -1.435, 12.341], [-3.759, -3.601, 12.341], [-2.509, -7.21, 12.342], [-3.759, -5.044, 12.342], [-1.259, -5.044, 12.342], [-2.509, -2.879, 12.342], [-0.008, -2.879, 12.342], [-0.008, -7.21, 12.342], [-3.759, -9.376, 12.342], [-2.508, -7.206, 15.751], [-3.758, -5.04, 15.747], [-1.258, -5.04, 15.751], [-2.508, -2.875, 15.75], [-0.008, -2.874, 15.75], [-0.008, -7.206, 15.745], [-3.758, -9.371, 15.746], [-1.258, -7.928, 15.746], [-2.508, -5.762, 15.747], [-0.008, -5.762, 15.742], [-1.258, -3.596, 15.751], [-3.759, -7.928, 15.746], [-0.008, -1.431, 15.742], [-3.758, -3.597, 15.743], [-7.685, -17.696, 19.139], [-5.005, -14.294, 19.13], [-7.328, -15.219, 19.144], [-4.648, -11.819, 19.144], [-5.719, -19.242, 19.14], [-3.041, -15.841, 19.143], [-5.364, -16.768, 19.139], [-6.257, -17.902, 21.196], [-3.579, -14.499, 21.195], [-5.899, -15.427, 21.196], [-8.221, -16.356, 21.197], [-5.542, -12.954, 21.195], [-6.615, -20.376, 21.197], [-3.936, -16.975, 21.197], [-4.829, -18.108, 23.254], [-7.151, -19.036, 23.254], [-4.472, -15.633, 23.254], [-6.794, -16.561, 23.254], [-4.115, -13.158, 23.254], [-6.437, -14.086, 23.254], [-3.758, -10.683, 23.254], [-7.687, -17.695, 25.31], [-5.008, -14.292, 25.31], [-7.33, -15.22, 25.31], [-4.65, -11.818, 25.31], [-5.722, -19.242, 25.31], [-3.043, -15.839, 25.31], [-5.365, -16.767, 25.31]]}, "notes_on_the_results": {"warnings": ["The ceramic's top, from which the height is taken, is at its highest B, and 0.36 Å above the bare face's. Of the atoms in its outer 1 Å, 7 of 7 B have risen by 0.36 Å and 7 of 7 N have risen by 0.35 to 0.36 Å."]}, "run_times": ["search of a film's placings with PET-MAD (84 atoms): 44 s on 16 vCPUs (Intel Xeon).", "r²SCAN+rVV10 relaxation of a slab, 5 runs (28 to 84 atoms): 52 to 209 s each on 16 vCPUs (AMD EPYC, Intel Xeon).", "r²SCAN+rVV10 levels of a slab (84 atoms): 71 s on 16 vCPUs (AMD EPYC)."]}